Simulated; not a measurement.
{"formula": "CrCo7", "space_group": "P-6m2", "property": "magnetic moments under pressure", "method": {"name": "r²SCAN, from cells of slightly less and more volume with the shape and atoms relaxed, at 0 K", "program": "dft", "known_error": "In our tests of r²SCAN on three strongly magnetic metals, the net moment's fall with pressure was within 12% of the measured one in two of them, but three times too small in YFe₂, and in 29 crystals whose d ln m/d ln V was 1 or more, another meta-GGA found no magnetic order in half, and typically differed by a factor of two in the rest."}, "notes": ["The remaining notes are on the crystal's structure and ground state.", "r²SCAN puts the magnetic metals Cr, Fe and Co too low in energy beside many of their compounds, so one that has been made can seem unstable, most of all where that element is among its competing phases.", "r²SCAN can give a metal moments that are too large, or that the real one lacks, and can choose the wrong order."], "values": {"log_moment_slope_with_log_volume": 0.95, "hydrostatic_bulk_modulus_GPa": 200}, "structure": {"cell": {"a": 5.002, "c": 4.01}, "sites": [["Cr", "1a", 0, 0, 0], ["Co", "1d", "1/3", "2/3", 0.5], ["Co", "3j", 0.5003, 0.4997, 0], ["Co", "3k", 0.8298, 0.1702, 0.5]], "relaxed_in": "r²SCAN", "starting_structure": "a calculated one from the Alexandria database"}, "ground_state": {"method": "r²SCAN", "program": "dft", "energy_above_hull_meV_per_atom": 108, "magnetic_order": "ferrimagnetic"}, "notes_on_the_results": {"notes": ["With 2% less and more volume (steps of 0.02 in ln V), and the shape and atoms relaxed, in the same magnetic order, the pressure changes by +4.18 and −3.80 GPa, which is a bulk modulus of 200 GPa. Each 1% of volume changes a by 0.33% and c by 0.35%.", "The integral of the spin density's size, which is 2.03 μB per atom, changes by −1.93% when squeezed and by +1.87% when stretched, so d ln m/d ln V is 0.95. The net moment changes by −0.069 and +0.068 μB per formula unit."]}, "run_times": {"this_property": ["r²SCAN relaxation in a fixed cell, 5 runs (8 atoms, 1,200 k-points, spin-polarised): from 20 s (1 step) to 43 s (3 steps) on 16 vCPUs (Intel Xeon), summing to 2.8 min."]}}